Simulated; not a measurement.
{"material": "amorphous La₀.₇Ti₀.₃O₁N₀.₄₃ on GaN", "family": "amorphous insulators on GaN and silicon carbide", "design": {"channel": "GaN", "host": "La", "guest": "Ti", "share": 0.3, "nitrogen": 0.3}, "what": "one cell of amorphous La₀.₇Ti₀.₃O₁N₀.₄₃", "formula": "La28Ti12N18O39", "method": "Quenched from the melt with the learned potential PET-MAD, which also gave the vibrations, and relaxed with its cell in r²SCAN (our DFT code). The gap with vibrations is from one snapshot, so its difference from the gap at rest is noisy. A gap is at Γ. It passes over one filled level for every 20 anions, and up to as many empty ones that are spread over fewer than ten atoms. The optical permittivity is from r²SCAN in VASP.", "check_against_measurements": {"summary": "Barriers for holes were compared with 18 photoemission values from three groups, mostly of simple oxides on GaN. A change of insulator within one group's values was 0.63 eV off, against 1.03 eV for predicting no change, but among the metal oxides alone it was hardly better than predicting no change. Barriers for electrons failed the same check (1.6 eV off, no better than no change), and oxynitrides, the interface's own dipole and the other properties are unchecked.", "properties": {"barrier for holes": {"bar": "missed, with an error in a change of 0.63 eV, where 0.5 was allowed and predicting no change gives 1.03", "least_change_taken_as_resolved": "0.65 eV"}}, "failed": {"barrier for electrons": "an error in a change of 1.63 eV, against a bar of 0.50 and 1.60 for predicting no change"}}, "known_limit": "Against 12 measured cases on GaN and SiC, ten of this method's conduction edges were within about 0.8 eV, as often high as low. MgO's was about 3 eV too low, and that of an oxide of Al and Ti 1.5 eV too high. So a change in the barrier for electrons between insulators was no better than predicting none.", "caveats": ["By our own rule, a cell is partly crystallised if its cations' strongest Bragg peak is over half a perfect crystal's. Glassy ones have 0.15 to 0.4 of it, and some lie between.", "The hybrid's gaps of these glasses can miss those of real films by about 2 eV either way. Silica's is 9.9 eV against a measured 8.9 (Afanas'ev and Stesmans, 2000), and MgO's barriers on GaN are 2.3 eV for holes and 0.1 for electrons, against a measured 1.2 and 2.8 (Supardan and colleagues, 2019)."], "quench_ps": 13.8, "partly_crystallised": false, "density_g_cm3": 5.306, "optical_permittivity_zz": 4.956, "gap_ev": {"r2scan": 3.046, "hse06": 3.685, "dielectric_dependent_pbe0": 4.057, "dielectric_dependent_pbe0_with_vibrations": 3.828}, "cations": {"La": {"anions_around": 6.143, "median_bond_angstrom": 2.5}, "Ti": {"anions_around": 4.167, "median_bond_angstrom": 1.871}}, "largest_force_left_ev_angstrom": 0.055, "structure_from_learned_potential": {"lattice_angstrom": [[11.738, 0.0, 0.0], [0.0, 11.738, 0.0], [0.0, 0.0, 11.738]], "sites_fractional": [["O", 0.9509, 0.4708, 0.3625], ["La", 0.591, 0.9452, 0.9], ["La", 0.2987, 0.9315, 0.0417], ["La", 0.3565, 0.9077, 0.384], ["O", 0.5712, 0.2151, 0.8271], ["O", 0.9346, 0.8105, 0.3645], ["O", 0.1711, 0.2863, 0.6097], ["La", 0.0251, 0.4594, 0.1733], ["O", 0.4491, 0.1892, 0.3801], ["La", 0.5244, 0.1538, 0.1666], ["N", 0.8908, 0.0432, 0.1862], ["Ti", 0.0416, 0.2088, 0.6472], ["La", 0.7298, 0.6066, 0.7351], ["O", 0.6191, 0.5664, 0.0484], ["O", 0.4909, 0.9129, 0.7407], ["N", 0.5964, 0.5602, 0.483], ["O", 0.5054, 0.4139, 0.2695], ["Ti", 0.5992, 0.1781, 0.4295], ["N", 0.887, 0.6219, 0.5882], ["O", 0.0735, 0.7807, 0.7061], ["O", 0.9192, 0.6286, 0.8352], ["La", 0.7871, 0.6984, 0.0403], ["O", 0.166, 0.0217, 0.1542], ["La", 0.9249, 0.4163, 0.5415], ["O", 0.4376, 0.0788, 0.9903], ["La", 0.785, 0.9575, 0.3514], ["La", 0.5881, 0.3548, 0.6836], ["N", 0.0941, 0.2417, 0.8379], ["N", 0.3023, 0.6095, 0.7636], ["Ti", 0.4203, 0.1973, 0.8868], ["O", 0.0495, 0.0115, 0.37], ["O", 0.8998, 0.8611, 0.0074], ["Ti", 0.6189, 0.4364, 0.3916], ["N", 0.0649, 0.0568, 0.6879], ["La", 0.3158, 0.3594, 0.3514], ["La", 0.045, 0.1479, 0.0636], ["Ti", 0.2728, 0.4398, 0.0397], ["O", 0.6869, 0.7909, 0.4294], ["N", 0.3168, 0.151, 0.7754], ["La", 0.4692, 0.6433, 0.9038], ["O", 0.2058, 0.8033, 0.3397], ["O", 0.1258, 0.0013, 0.9225], ["O", 0.186, 0.7642, 0.0981], ["La", 0.9594, 0.4056, 0.8634], ["La", 0.7462, 0.233, 0.9355], ["La", 0.0477, 0.8964, 0.5241], ["La", 0.3172, 0.8349, 0.6985], ["O", 0.669, 0.7475, 0.8571], ["N", 0.6811, 0.315, 0.487], ["La", 0.8408, 0.6442, 0.3632], ["O", 0.4932, 0.8151, 0.0323], ["O", 0.0236, 0.2511, 0.2465], ["O", 0.0537, 0.4893, 0.6936], ["O", 0.4044, 0.3571, 0.6104], ["O", 0.3367, 0.585, 0.0373], ["La", 0.2419, 0.387, 0.7709], ["La", 0.3954, 0.5675, 0.5898], ["Ti", 0.5489, 0.8387, 0.1745], ["N", 0.4602, 0.7733, 0.5286], ["N", 0.3614, 0.3309, 0.9489], ["O", 0.3093, 0.8111, 0.8892], ["N", 0.4774, 0.7405, 0.2803], ["N", 0.227, 0.438, 0.1926], ["La", 0.8176, 0.269, 0.2505], ["Ti", 0.9974, 0.6387, 0.6962], ["La", 0.9408, 0.9353, 0.8259], ["Ti", 0.8091, 0.9847, 0.0746], ["O", 0.545, 0.5383, 0.7398], ["N", 0.7192, 0.4718, 0.2693], ["O", 0.4622, 0.9672, 0.2114], ["O", 0.7528, 0.4216, 0.8031], ["N", 0.6773, 0.1378, 0.2997], ["N", 0.7104, 0.8583, 0.1573], ["O", 0.3091, 0.5401, 0.4116], ["O", 0.2653, 0.9624, 0.5497], ["N", 0.9667, 0.2078, 0.4943], ["La", 0.2938, 0.6443, 0.2387], ["La", 0.7972, 0.1218, 0.6162], ["La", 0.3272, 0.1576, 0.5699], ["Ti", 0.0653, 0.164, 0.3739], ["N", 0.1342, 0.4703, 0.9668], ["O", 0.7483, 0.9929, 0.7694], ["O", 0.903, 0.2753, 0.7057], ["O", 0.655, 0.3098, 0.1008], ["N", 0.6207, 0.0605, 0.5318], ["O", 0.9024, 0.3267, 0.0501], ["La", 0.6369, 0.8815, 0.6151], ["La", 0.1686, 0.6719, 0.9179], ["O", 0.6741, 0.0782, 0.039], ["La", 0.051, 0.8659, 0.2092], ["Ti", 0.614, 0.4524, 0.1533], ["Ti", 0.1639, 0.1066, 0.8124], ["Ti", 0.5538, 0.7075, 0.4198], ["O", 0.2138, 0.1913, 0.4027], ["O", 0.8545, 0.9511, 0.5505], ["O", 0.9243, 0.6368, 0.1687], ["O", 0.8849, 0.0837, 0.9522]]}, "structure_after_r2scan": {"lattice_angstrom": [[11.964, -0.008, -0.178], [-0.008, 11.645, -0.213], [-0.178, -0.213, 12.002]], "sites_fractional": [["O", 0.9964, 0.4948, 0.3561], ["La", 0.616, 0.8924, 0.8982], ["La", 0.2914, 0.9464, 0.0494], ["La", 0.3683, 0.9181, 0.3811], ["O", 0.5549, 0.2053, 0.8663], ["O", 0.9488, 0.8156, 0.3728], ["O", 0.1476, 0.2815, 0.629], ["La", 0.0267, 0.4622, 0.1671], ["O", 0.4214, 0.1609, 0.3876], ["La", 0.5431, 0.1288, 0.1683], ["N", 0.8883, 0.0374, 0.1864], ["Ti", 0.0475, 0.2017, 0.7096], ["La", 0.7179, 0.5614, 0.7119], ["O", 0.6273, 0.5539, 0.0731], ["O", 0.5185, 0.8979, 0.7433], ["N", 0.5919, 0.5739, 0.4958], ["O", 0.5137, 0.4145, 0.282], ["Ti", 0.5717, 0.1762, 0.443], ["N", 0.8928, 0.5844, 0.5759], ["O", 0.0378, 0.7833, 0.7], ["O", 0.8978, 0.6091, 0.8197], ["La", 0.789, 0.6813, 0.0379], ["O", 0.1614, 0.0337, 0.1601], ["La", 0.0238, 0.4094, 0.5214], ["O", 0.39, 0.1288, 0.0354], ["La", 0.7917, 0.9452, 0.3418], ["La", 0.5539, 0.3006, 0.6963], ["N", 0.0897, 0.2405, 0.8497], ["N", 0.3321, 0.6446, 0.7735], ["Ti", 0.4081, 0.2133, 0.9104], ["O", 0.0758, 0.0242, 0.382], ["O", 0.884, 0.8537, 0.9995], ["Ti", 0.6191, 0.4445, 0.4074], ["N", 0.0866, 0.0423, 0.7007], ["La", 0.321, 0.3563, 0.3333], ["La", 0.035, 0.1549, 0.0488], ["Ti", 0.2701, 0.4526, 0.0337], ["O", 0.6985, 0.7935, 0.4305], ["N", 0.3157, 0.1682, 0.7853], ["La", 0.4863, 0.5917, 0.9101], ["O", 0.2231, 0.8085, 0.3195], ["O", 0.1103, 0.0108, 0.9368], ["O", 0.1832, 0.783, 0.0781], ["La", 0.958, 0.4121, 0.8596], ["La", 0.736, 0.2367, 0.9459], ["La", 0.0485, 0.9106, 0.5298], ["La", 0.3497, 0.8375, 0.6856], ["O", 0.6608, 0.6873, 0.8664], ["N", 0.6408, 0.3211, 0.4988], ["La", 0.8609, 0.6345, 0.3729], ["O", 0.4835, 0.7947, 0.0187], ["O", 0.0159, 0.2566, 0.2237], ["O", 0.084, 0.5145, 0.7044], ["O", 0.3783, 0.3527, 0.6076], ["O", 0.3313, 0.5972, 0.0365], ["La", 0.2416, 0.3873, 0.7746], ["La", 0.4072, 0.5564, 0.5902], ["Ti", 0.5442, 0.8208, 0.16], ["N", 0.4724, 0.7984, 0.5138], ["N", 0.373, 0.37, 0.9332], ["O", 0.2773, 0.9227, 0.8437], ["N", 0.4898, 0.7305, 0.2753], ["N", 0.2315, 0.441, 0.1825], ["La", 0.8168, 0.2593, 0.2657], ["Ti", 0.9819, 0.6333, 0.6936], ["La", 0.9407, 0.9263, 0.8284], ["Ti", 0.8063, 0.979, 0.0708], ["O", 0.537, 0.5001, 0.7321], ["N", 0.7292, 0.4631, 0.2931], ["O", 0.4585, 0.9525, 0.1962], ["O", 0.7353, 0.3744, 0.7955], ["N", 0.6757, 0.1249, 0.3364], ["N", 0.7004, 0.8537, 0.1433], ["O", 0.3175, 0.5337, 0.41], ["O", 0.2682, 0.961, 0.5446], ["N", 0.9334, 0.231, 0.4306], ["La", 0.3032, 0.6457, 0.2398], ["La", 0.8027, 0.1806, 0.5645], ["La", 0.2917, 0.1619, 0.5657], ["Ti", 0.0559, 0.1758, 0.3522], ["N", 0.1374, 0.4849, 0.9554], ["O", 0.7577, 0.9227, 0.7718], ["O", 0.9232, 0.2926, 0.6811], ["O", 0.6592, 0.2992, 0.1217], ["N", 0.5926, 0.1059, 0.5762], ["O", 0.903, 0.341, 0.0293], ["La", 0.6513, 0.914, 0.606], ["La", 0.1881, 0.6792, 0.9048], ["O", 0.6671, 0.0626, 0.0353], ["La", 0.0623, 0.8751, 0.2144], ["Ti", 0.6243, 0.4448, 0.1764], ["Ti", 0.1947, 0.0587, 0.8189], ["Ti", 0.5631, 0.7163, 0.4198], ["O", 0.1737, 0.2576, 0.4148], ["O", 0.8478, 0.9915, 0.5375], ["O", 0.9188, 0.6304, 0.1697], ["O", 0.8704, 0.0814, 0.952]]}, "run_times": ["r²SCAN and HSE06 on the channel's crystal in our DFT code (4 atoms): 11 s on 16 vCPUs (Intel Xeon).", "melt, quench and vibrations of the glass with PET-MAD, 6 runs (97 atoms): 1,618 to 2,582 s each on 4 vCPUs (AMD EPYC).", "r²SCAN relaxation of the glass in our DFT code, 6 runs (97 atoms): 433 to 887 s each on 16 vCPUs (AMD EPYC, Intel Xeon).", "levels of the glass in our DFT code, once with HSE06 and twice with dielectric-dependent PBE0, 6 runs (97 atoms): 292 to 486 s each on 16 vCPUs (AMD EPYC, Intel Xeon).", "melt and quench of the insulator on the channel with PET-MAD, 10 runs (273 atoms): 710 to 1,673 s each on 16 vCPUs (AMD EPYC, Intel Xeon).", "r²SCAN relaxation of the stack in our DFT code, 10 runs (363 atoms): 516 to 1,423 s each on 16 vCPUs (AMD EPYC, Intel Xeon)."]}